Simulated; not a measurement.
{"formula": "Hg2Ge2As3P", "space_group": "C2", "property": "surface energy and work function", "of": {"face": "(1 0 0)", "termination": "half a plane of As, with HgGe at 1.44 Å beneath it as cut"}, "method": {"name": "r²SCAN+rVV10 on a slab", "program": "dft", "known_error": "In our r²SCAN tests, work functions were 0.2 eV too low on average and up to 0.7 (37 faces of 16 crystals), and five elements' mean surface energies within 21% of measurement; compounds' are untested."}, "notes": ["The surface stress is rough: in our test on one face of a metal, it went from 0.8 to 1.9 N/m with the mesh and the thickness.", "The cut leaves half of one plane on each side, and a face that ends in a whole plane can have very different values.", "The cut breaks 5.8 Ge–As (2.43 to 2.44 Å) and 5.8 Hg–As (2.62 to 2.64 Å) bonds per nm², for the two new faces together.", "The slab is bare and stoichiometric. A learned potential (PET-OMat) chose its cut and starting positions, from which r²SCAN+rVV10 relaxed it. A reconstruction may have been missed, and no other thickness was tried.", "The values leave out spin–orbit coupling."], "caution": "Some of these results are doubtful; see the notes after them.", "values": {"surface_energy_J_per_m2": 0.69, "work_function_eV": null, "tensile_surface_stress_averaged_over_directions_N_per_m": 1.2, "outer_atoms_move_out_from_slab_middle_A": {"As": 0.13}}, "structure": {"cell": {"a": 12.597, "b": 5.904, "c": 5.866, "beta": 117.13}, "sites": [["Hg", "4c", 0.1197, 0, 0.8523], ["Ge", "4c", 0.1238, 0.5125, 0.3762], ["As", "2a", 0, 0.2838, 0], ["As", "4c", 0.2516, 0.2648, 0.7274], ["P", "2b", 0, 0.7226, 0.5]], "relaxed_in": "r²SCAN+rVV10", "starting_structure": "a calculated one from the Open Quantum Materials Database", "slab": {"atoms": 48, "thickness_A": 16.8, "surface_cell": {"a": 5.9, "b": 11.73, "gamma": 90.0}}}, "ground_state": {"method": "r²SCAN+rVV10", "program": "dft", "energy_above_hull_meV_per_atom": 44, "magnetic_order": "none"}, "notes_on_the_results": {"notes": ["The crystal has next to no gap, but the slab has one of 0.88 eV, and its Fermi level is taken at the middle of that. So its levels are unreliable, and aren't given as values.", "Relaxing forms new As–As bonds of 2.51 Å.", "It moves Ge atoms by up to 1.1 Å, so the values are of a face that has rearranged, and may no longer end as it was cut.", "The remaining notes are on the crystal's structure and ground state.", "The ground state's bands, in r²SCAN+rVV10, touch or overlap only slightly, and that functional can close a real gap."]}, "run_times": {"this_property": ["The learned potential PET-OMat, first guess at the structure, which DFT may not use (8 atoms): 7 s on 4 vCPUs (AMD EPYC).", "The learned potential PET-OMat, screening and relaxations of candidate slabs, 4 runs (at most 128 atoms): from 46 s (1 face) to 6.2 min (15 faces) on 16 vCPUs, summing to 9.1 min.", "r²SCAN+rVV10 relaxation in a fixed cell, 6 runs (cell with vacuum): from 57 s (24 atoms, 42 k-points, 6 steps) to 4.6 min (48 atoms, 24 k-points, 6 steps) on 16 vCPUs, summing to 14 min.", "r²SCAN+rVV10 single point, 10 runs: from 32 s (8 atoms, 1,040 k-points) to 1.9 min (16 atoms, 520 k-points) on 16 vCPUs, summing to 13 min.", "r²SCAN+rVV10 single point (16 atoms, 650 k-points): 4.2 min on 4 vCPUs (Intel Xeon 6975P-C).", "r²SCAN+rVV10 single point (8 atoms, 1,040 k-points): 4 s on one H100 GPU.", "r²SCAN+rVV10 single point with band energies, 3 runs (48 atoms, cell with vacuum): from 2.2 min (50 k-points, bands at 18 k-points) to 3.0 min (40 k-points, bands at 17 k-points) on 16 vCPUs (AMD EPYC), summing to 7.8 min.", "Together these used 12 vCPU-hours and 4 s of an H100.", "These runs were for 6 cuts of its faces together."]}}